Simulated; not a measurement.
{"formula": "CrSbTe3", "space_group": "Pnma", "property": "refractive index and optical absorption", "method": {"name": "r²SCAN+rVV10 by independent particles, moved to HSE06's gap, without excitons, local fields, phonons or spin–orbit coupling", "program": "dft", "known_error": "We have no test on magnets, and in our tests on 54 other crystals with direct gaps over 1.2 eV, it missed the refractive index measured below the gap by 3% on average."}, "notes": ["Spin–orbit coupling, which is left out, narrows the band gap by an estimated 0.13 eV, and may move the onsets by as much.", "HSE06 can open a false gap in a magnetic chalcogenide, pnictide or intermetallic compound of V, Cr, Fe, Co or Ni that is really a metal, or make a real gap far too wide: in one of our tests three times the measured one.", "The onsets share the error of HSE06's gap. In our tests on 44 magnetic insulators of 3d metals, HSE06 missed the measured gap, mostly an edge of absorption, by 0.7 eV on average, and was usually too wide.", "The remaining notes are on the crystal's structure and ground state.", "Without a U, the gap in r²SCAN+rVV10 of a compound with moments on an open d shell can be several times too narrow.", "With spin–orbit coupling a gap in r²SCAN+rVV10 is usually too narrow, so it needn't be nearer the real one than the gap without.", "r²SCAN+rVV10 can choose the wrong magnetic order, or give one to a crystal that really has none."], "caution": "Some of these results are doubtful; see the notes after them.", "structure": {"cell": {"a": 9.963, "b": 4.102, "c": 14.308}, "sites": [["Cr", "4c", 0.1605, 0.25, 0.0421], ["Sb", "4c", 0.0273, 0.25, 0.6553], ["Te", "4c", 0.1713, 0.25, 0.4787], ["Te", "4c", 0.2877, 0.25, 0.2125], ["Te", "4c", 0.4954, 0.25, 0.6083]], "relaxed_in": "r²SCAN+rVV10", "starting_structure": "a guess, made by putting other elements into another crystal's structure, and relaxing or resizing it with learned potentials"}, "values": {"refractive_index_at_long_wavelengths": 4.19, "electronic_permittivity": 17.6, "refractive_index_at_589_nm": 4.47, "refractive_index_at_589_nm_by_polarisation": {"along a": 4.12, "along b": 4.46, "along c": 4.8}, "birefringence_at_long_wavelengths": 0.254, "birefringence_at_589_nm": 0.677, "abbe_number": null, "onset_of_direct_absorption_at_1_per_μm_eV": 1.24, "onset_above_band_gap_eV": 0.28, "onset_of_direct_absorption_at_10_per_μm_eV": 1.46, "direct_absorption_at_589_nm_per_μm": 48, "efficiency_of_an_ideal_solar_cell_0.5_μm_thick_by_direct_absorption_percent": 23.8}, "ground_state": {"method": "r²SCAN+rVV10", "program": "dft", "energy_above_hull_meV_per_atom": 2, "magnetic_order": "antiferromagnetic"}, "notes_on_the_results": {"notes": ["Every transition is moved up by 0.25 eV, which makes the least direct gap 1.01 eV, as in HSE06. The band gap in HSE06 is 0.96 eV, and without phonons nothing is absorbed between the two.", "The transition across r²SCAN+rVV10's least direct gap is forbidden or nearly so: its Kane energy 2|p|²/m is under 0.01 eV. The first transition at that point whose mean Kane energy is 1 eV or more lies 0.56 eV higher.", "The polarisations' onsets lie close together: their spread, from where one reaches 1 per μm to where all do, is 0.08 eV.", "Up to 8 eV, the mean ε₂, smoothed by 0.1 eV, has a peak of 22 at 1.9 eV.", "Light of 589 nm lies above the direct gap, so the index there is the real part of a complex one, which we haven't tested and which can change fast with the wavelength. The mean index doesn't rise from 656 nm to 486, where it is 4.84 and 3.96, so it has no Abbe number.", "Sunlight (AM1.5G) offers 50.6 mA/cm² above the band gap of 0.96 eV, of which a film 500 nm thick on a mirror, with no reflection at its front, absorbs 39.1 by direct transitions. With only the radiative loss of a perfect absorber with that gap, a film's efficiency would be 23.8%.", "In a magnet one shift for all transitions is crude, and those within an ion's own shell, which colour many such crystals, are missing. Its magnetic order, with its orbitals, has less symmetry than the given structure, and so adds to any difference between polarisations. Domains, or warmth, would average that part out. Local fields would lower the index and the absorption most for light polarised perpendicular to its chains. If p, d or f levels of Sb and Te form a band edge, spin–orbit coupling mixes them, which can brighten a weak or forbidden transition, though not one that parity forbids.", "The order of its spins splits polarisations that the given structure makes alike, so the spread of the onsets is unsure, and the birefringence may owe something to that order.", "The remaining notes are on the crystal's structure and ground state.", "The ground state's band edges weren't searched for again with spin–orbit coupling, so its gap with that may be too wide."]}, "run_times": {"this_property": ["HSE06 single point with band energies, 2 runs (40 atoms, 4 k-points, bands at 1 k-point, spin-polarised): 57 to 77 s each on 32 vCPUs (AMD EPYC).", "PBEsol+U single point, 6 runs (40 atoms, 4 k-points, spin-polarised): 24 to 37 s each on 4 vCPUs (AMD EPYC), summing to 3.1 min.", "PBEsol+U search for the lowest filling of the orbitals (40 atoms, 4 k-points, spin-polarised, light settings): 66 s on 4 vCPUs (AMD EPYC).", "r²SCAN+rVV10 single point with independent-particle optics (40 atoms, 40 k-points, 20-point k-mesh for the optics, 553 bands, k·p interpolation between the k-points, spin-polarised): 5.8 min on 16 vCPUs (AMD EPYC).", "r²SCAN+rVV10 single point with independent-particle optics (40 atoms, 40 k-points, 1 k-point for the optics, 102 empty bands, spin-polarised): 6.8 min on 16 vCPUs (AMD EPYC).", "Together these used 4.8 vCPU-hours."]}}